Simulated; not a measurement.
{"formula": "TaNb2W2", "space_group": "Cmcm", "property": "plasma frequency and Fermi velocity", "method": {"name": "r²SCAN", "program": "The DFT code and BoltzTraP2 26.3.1", "known_error": "In our tests on 28 metals, its plasma frequencies missed the measured ones by 13% in the median and were mostly too high, most of all in the magnets Fe and FeSn, at 1.7 and 2.6 times the measured."}, "notes": ["BoltzTraP2 interpolated the bands from 11610 irreducible k-points. The sums over the Fermi surface are at 300 K, without spin–orbit coupling. The plasma frequency is Drude's, unscreened. All electrons are taken to have one mean free path λ, which isn't calculated. Correlations that make electrons heavier are left out."], "structure": {"cell": {"a": 3.236, "b": 22.89, "c": 4.599}, "sites": [["Ta", "4c", 0, 0.1477, 0.25], ["Nb", "4c", 0, 0.7526, 0.25], ["Nb", "4c", 0, 0.9502, 0.25], ["W", "4c", 0, 0.3509, 0.25], ["W", "4c", 0, 0.5494, 0.25]], "relaxed_in": "r²SCAN", "starting_structure": "a calculated one from the Alexandria database"}, "values": {"plasma_frequency_eV": 6.84, "rms_fermi_velocity_1e5_m_per_s": 5.88, "resistivity_times_mean_free_path_1e-16_ohm_m2": 6.91, "lowest_plasma_frequency_eV": 5.92, "highest_plasma_frequency_eV": 7.66, "resistivity_times_mean_free_path_along_best_axis_1e-16_ohm_m2": 5.56, "resistivity_times_mean_free_path_along_worst_axis_1e-16_ohm_m2": 8.89}, "ground_state": {"method": "r²SCAN", "program": "dft", "energy_above_hull_meV_per_atom": 23, "magnetic_order": "none"}, "notes_on_the_results": {"notes": ["The plasma frequency is 7.66 eV along a, 6.82 along c and 5.92 along b, with a root mean square of 6.84. On their own k-mesh, these sums have 0.88 states per eV and atom at the Fermi level.", "The resistivity times λ is 5.56 × 10⁻¹⁶ Ω m² along a, 7.06 along c and 8.89 along b, with a harmonic mean of 6.91."]}, "run_times": {"this_property": ["r²SCAN single point with band energies, 22 runs (10 atoms, 405 k-points): from 15 s (bands at 96 k-points) to 43 s (bands at 1,290 k-points) on 16 vCPUs (AMD EPYC), summing to 9.2 min.", "BoltzTraP2, band interpolation and Boltzmann transport, 4 runs (10 atoms, 13 bands): from 11 s (96 irreducible k-points) to 25 s (1,388 irreducible k-points) on 4 vCPUs (AMD EPYC), summing to 67 s.", "BoltzTraP2, band interpolation and Boltzmann transport, 2 runs (10 atoms, 13 bands): 64 s (3,833 irreducible k-points) and 7.9 min (11,610 irreducible k-points) on 32 vCPUs (Intel Xeon).", "Together these used 7.3 vCPU-hours."]}}